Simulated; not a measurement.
{"formula": "AgScGeS3", "space_group": "Cmcm", "property": "electronic permittivity and Born charges", "method": {"name": "HSE06 perturbation theory, with the ions held, on the structure from r²SCAN", "program": "dft", "known_error": "In our tests of HSE06 on 19 crystals without moments, the electronic permittivity was typically 2% from the measured one, and at worst 35% too low."}, "notes": ["The indices and the reflectance, at normal incidence, hold well below the gap and above the vibrations, and the polarisability is by Clausius and Mossotti's relation. A single permittivity is a mean over directions, and the single index and the reflectance follow from the mean electronic permittivity. The principal indices are listed lowest first, and the birefringence is their spread.", "Tensors have x along a and y in the plane of a and b, and a Born tensor is that of the atom at its site's listed position, with a row for each direction of the field. An element's sites are numbered in the structure's order.", "The remaining notes are on the crystal's structure and ground state.", "r²SCAN puts Cu's and Ag's filled d levels too high, so such a compound's gap is typically 0.6 to 1.1 eV too narrow, and can close."], "caution": "Some of these results are doubtful; see the notes after them.", "values": {"electronic_permittivity": 8.86, "refractive_index": 2.98, "principal_refractive_indices": [2.9, 2.935, 3.093], "birefringence": 0.192, "reflectance_below_the_gap": 0.247, "electronic_polarisability_Å3_per_formula_unit": 21.9, "electronic_permittivity_tensor": [[8.41, 0, 0], [0, 8.61, 0], [0, 0, 9.56]], "born_charges_e": [{"site": "Ag", "mean": 1.02, "tensor": [[0.64, 0, 0], [0, 0.9, 0], [0, 0, 1.53]]}, {"site": "Sc", "mean": 3.83, "tensor": [[4.48, 0, 0], [0, 4.09, 1.71], [0, 0.77, 2.94]]}, {"site": "Ge", "mean": 3.16, "tensor": [[2.91, 0, 0], [0, 1.71, 0], [0, 0, 4.86]]}, {"site": "S1", "mean": -2.73, "tensor": [[-3.14, 0, 0], [0, -2.29, 0], [0, 0, -2.76]]}, {"site": "S2", "mean": -2.64, "tensor": [[-2.45, 0, 0], [0, -2.2, 0.12], [0, -0.13, -3.28]]}]}, "structure": {"cell": {"a": 3.67, "b": 13.746, "c": 10.032}, "sites": [["Ag", "4c", 0, 0.3298, 0.25], ["Sc", "4a", 0, 0, 0], ["Ge", "4c", 0, 0.6663, 0.25], ["S", "4c", 0, 0.0488, 0.25], ["S", "8f", 0, 0.3707, 0.0165]], "relaxed_in": "r²SCAN", "starting_structure": "a calculated one from the Open Quantum Materials Database"}, "ground_state": {"method": "r²SCAN", "program": "dft", "energy_above_hull_meV_per_atom": 94, "magnetic_order": "none"}, "notes_on_the_results": {"notes": ["Where the gap without exact exchange is narrow or closed, as it is here, HSE06's electronic permittivity can be far off.", "The structure's stability wasn't tested in HSE06. In r²SCAN a vibration at Γ is imaginary, at 91i cm⁻¹."]}, "run_times": {"this_property": ["HSE06 single point (12 atoms, 48 k-points): 22 s on 16 vCPUs (Intel Xeon).", "HSE06 DFPT permittivity and Born charges with their ground state (12 atoms, 48 k-points, further k-points of its own for the field's response): 5.1 min on 32 vCPUs (Intel Xeon).", "Together these used 2.8 vCPU-hours."]}}